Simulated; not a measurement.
{"formula": "ZnIr2Se4", "space_group": "Fd-3m", "property": "Bader charges", "method": {"name": "r²SCAN, with Bader's analysis of the density", "program": "our DFT code", "known_error": "In our tests on over 100 crystals, our DFT code's and VASP's mean charges of an element differed by 0.01 e in the median, and by about 0.3 e at most, in perchlorates, where our DFT code's match a calculation with all the electrons."}, "notes": ["A Bader charge is not an oxidation state: in a salt it's usually smaller, and in an alloy it also counts how the atoms share the space.", "Our own script averages the atoms' charges, and gives any maximum of the density on a bond between two like atoms of a non-metal or metalloid to those atoms.", "The values leave out spin–orbit coupling."], "values": {"mean_charges_e": {"Zn": 0.77, "Ir": 0.31, "Se": -0.35}, "mean_basin_volumes_Å3": {"Zn": 16.5, "Ir": 17.3, "Se": 23.4}}, "structure": {"origin_choice": 2, "cell": {"a": 10.5}, "sites": [["Zn", "8a", 0.125, 0.125, 0.125], ["Ir", "16d", 0.5, 0.5, 0.5], ["Se", "32e", 0.2632, 0.2632, 0.2632]], "relaxed_in": "r²SCAN", "starting_structure": "a calculated one from the Open Quantum Materials Database"}, "ground_state": {"method": "r²SCAN", "program": "our DFT code", "energy_above_hull_meV_per_atom": 25, "magnetic_order": "none"}, "notes_on_the_results": {"notes": ["The remaining notes are on the crystal's structure and ground state.", "At its size, the gap in r²SCAN is typically 20 to 40% too narrow, by our tests, and can be under half the real one."]}, "run_times": {"this_property": ["Our DFT code, r²SCAN single point with Bader charges (14 atoms, 5×5×5 k-mesh): 23 s on 4 vCPUs (AMD EPYC)."]}}